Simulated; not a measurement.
{"series": "Loss of NH2 from Ge(NH2)2Z2 as a radical, in the gas", "what_changes": "the ligand Z, which stays", "about": "These values are gathered from the members' own records, and the series may have further members that aren't given here. A pair of members is compared in the methods that have both. The methods disagree on it if two put it in opposite orders, each by more than any stated margin, and it's otherwise too close to tell if one is within that margin. Signs are counted likewise. A percentage is null where the mean size is within the margin. Agreement between methods doesn't show that they're right.", "quantities": [{"quantity": "the reaction's enthalpy at 298 K, in kJ/mol", "methods_and_checks": ["Single points, in Gaussian bases, on PBE0-D3(BJ) structures, with shared vibrational and spin–orbit terms. CCSD(T) is in a triple-zeta basis, with MP2's correction to quadruple zeta. A member may never have been made. The check that follows covers only the members that are marked as within it. On 36 measured main-group bond enthalpies (nearly all to H, halogens or alkyls, and none of them to Ga or In), ωB97M-V is off by a mean of 10 kJ/mol (3.1%), and passes the marks that were set beforehand."], "members": [{"member": "GeMe2(NH2)2 (Z = Me)", "ωB97M-V": 364.2, "PBE0-D3(BJ)": 352.1, "r²SCAN-D4": 339.5, "ωB97M(2)": 373.2, "CCSD(T)": 369.0}, {"member": "GeCl2(NH2)2 (Z = Cl)", "ωB97M-V": 354.5, "PBE0-D3(BJ)": 343.0, "r²SCAN-D4": 328.7, "ωB97M(2)": 366.4, "CCSD(T)": 363.5}, {"member": "Ge(NH2)2(NMe2)2 (Z = NMe2, dimethylamido)", "ωB97M-V": 361.8, "PBE0-D3(BJ)": 345.0, "r²SCAN-D4": 325.1, "ωB97M(2)": 369.4, "CCSD(T)": 367.1}], "agreement": {"margin": 4.0, "all methods": {"on_each_member's_sign": {"agree": 3, "disagree": 0}, "on_each_pair's_order": {"agree": 1, "disagree": 0, "too_close_to_tell": 2}}, "PBE0-D3(BJ) against ωB97M-V": {"on_each_member's_sign": {"agree": 3, "disagree": 0}, "on_each_pair's_order": {"agree": 1, "disagree": 0, "too_close_to_tell": 2}, "mean_difference": -13.5, "mean_absolute_difference_as_percent_of_the_mean_size": 3.7, "mean_absolute_difference_in_changes_between_members_as_percent_of_their_mean_size": 54.6}, "r²SCAN-D4 against ωB97M-V": {"on_each_member's_sign": {"agree": 3, "disagree": 0}, "on_each_pair's_order": {"agree": 1, "disagree": 0, "too_close_to_tell": 2}, "mean_difference": -29.1, "mean_absolute_difference_as_percent_of_the_mean_size": 8.1, "mean_absolute_difference_in_changes_between_members_as_percent_of_their_mean_size": 123.7}, "ωB97M(2) against ωB97M-V": {"on_each_member's_sign": {"agree": 3, "disagree": 0}, "on_each_pair's_order": {"agree": 1, "disagree": 0, "too_close_to_tell": 2}, "mean_difference": 9.5, "mean_absolute_difference_as_percent_of_the_mean_size": 2.6, "mean_absolute_difference_in_changes_between_members_as_percent_of_their_mean_size": 44.3}, "CCSD(T) against ωB97M-V": {"on_each_member's_sign": {"agree": 3, "disagree": 0}, "on_each_pair's_order": {"agree": 1, "disagree": 0, "too_close_to_tell": 2}, "mean_difference": 6.37, "mean_absolute_difference_as_percent_of_the_mean_size": 1.8, "mean_absolute_difference_in_changes_between_members_as_percent_of_their_mean_size": 43.3}}}, {"quantity": "the length of the bond that breaks, in Å", "methods_and_checks": ["Relaxed in PBE0-D3(BJ), in the DFT code. On 33 measured gas-phase bond lengths, PBE0-D3(BJ) is off by a mean of 0.009 Å (0.5%), and passes the marks that were set beforehand."], "members": [{"member": "GeMe2(NH2)2 (Z = Me)", "PBE0-D3(BJ)": 1.848}, {"member": "GeCl2(NH2)2 (Z = Cl)", "PBE0-D3(BJ)": 1.8}, {"member": "Ge(NH2)2(NMe2)2 (Z = NMe2, dimethylamido)", "PBE0-D3(BJ)": 1.831}]}]}